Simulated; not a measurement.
{"formula": "TlAlF4", "space_group": "I4/mcm", "property": "large polarons", "method": {"name": "r²SCAN, by Fröhlich's model and Feynman's solution of it, from the band masses, the Born charges and the vibrations at Γ", "program": "dft", "known_error": "In our tests on six simple semiconductors and halides, the electrons' coupling lay within 20% of the value that follows from measurements in five (listed by Devreese, arXiv:cond-mat/0004497) and was half of it in CuCl (whose measured phonon we took from memory), and holes, edges of d or f bands and compounds of Pb, Bi or Po weren't tested."}, "notes": ["Spin–orbit coupling is left out. Where an edge is made of the levels of Tl, other than s levels, it can change that carrier's mass severalfold, and the other values change with the mass.", "Masses are in electron masses, at the polar phonons' energy from each band edge, and α is the Fröhlich coupling. The model leaves out short-range forces, which can trap a carrier whatever its α.", "Here k is in the reciprocal vectors of the cell that is given.", "The remaining notes are on the crystal's structure and ground state.", "Without spin–orbit coupling, the gap in r²SCAN of a halide of Tl or Pb is typically about 10% too narrow.", "With spin–orbit coupling a gap in r²SCAN is usually too narrow, so it needn't be nearer the real one than the gap without."], "caution": "Some of these results are doubtful; see the notes after them.", "values": {"electron_frohlich_coupling": null, "electron_polaron_binding_meV": null, "electron_polaron_mass_m_e": null, "hole_frohlich_coupling": null, "hole_polaron_binding_meV": null, "hole_polaron_mass_m_e": null, "mean_longitudinal_polar_phonon_meV": null}, "structure": {"cell": {"a": 5.094, "c": 12.707}, "sites": [["Tl", "4b", 0, 0.5, 0.25], ["Al", "4c", 0, 0, 0], ["F", "8f", 0, 0, 0.1394], ["F", "8h", 0.2052, 0.7052, 0]], "relaxed_in": "r²SCAN", "starting_structure": "a calculated one from the Materials Project"}, "ground_state": {"method": "r²SCAN", "program": "dft", "energy_above_hull_meV_per_atom": 0, "magnetic_order": "none"}, "notes_on_the_results": {"notes": ["A vibration at Γ is imaginary, at 55i cm⁻¹, so the crystal would distort. That vibration's kinetic energy is 98% F.", "ε∞ is 2.75. What follows is for the undistorted crystal, and leaves out any vibration that stays imaginary with the long wave's own field. By the others, 1/ε∞ − 1/ε₀, as a mean over directions, is 0.319. The longitudinal polar modes that screen most lie between 10 and 89 meV. One mean stands for them only roughly. Of all this, only ε∞ counts as a value.", "Electrons, at the zone-boundary point k = (0.5, 0.5, 0): the conductivity mass is 0.54, and α uses ⟨√m⟩² = 0.68. Summed over the polar modes, α is 6.37, and with a mean phonon of 29 meV the length √(ħ/2mω) is 14.0 Å. The polaron is bound by 206 meV, and its mass is 19. With the band's anisotropy, the coupling is taken to add to the polaron's mass as α = 8.14 would in a round band. By direction and band, the masses run from about 0.26 to 2.2 or more, so one mass stands for them only roughly. The polaron's binding and mass are unsure, since so strongly coupled a carrier may well trap itself and hop, which a large polaron's model doesn't describe. None of these numbers for the electrons counts as a value, since the crystal would distort.", "Holes, at the zone-boundary point k = (0.5, 0.5, 0): the conductivity mass is 1.4, and α uses ⟨√m⟩² = 1.8. Summed over the polar modes, α is 10.37, and with a mean phonon of 29 meV the length √(ħ/2mω) is 8.6 Å. The polaron is bound by 408 meV, and its mass is 870. With the band's anisotropy, the coupling is taken to add to the polaron's mass as α = 14.23 would in a round band. By direction and band, the masses run from about 0.59 to 5.6 or more, so one mass stands for them only roughly. The polaron's binding and mass are unsure, since so strongly coupled a carrier may well trap itself and hop, which a large polaron's model doesn't describe. None of these numbers for the holes counts as a value, since the crystal would distort."]}, "run_times": {"this_property": ["r²SCAN DFPT Γ-point phonons, permittivity and Born charges with their ground state (12 atoms, 75 k-points, further k-points of its own for the field's response): 39 s on 16 vCPUs (Intel Xeon).", "r²SCAN single point with band energies (12 atoms, 75 k-points, bands at 42 k-points): 15 s on 4 vCPUs (Intel Xeon).", "Together these used 11 vCPU-minutes."]}}